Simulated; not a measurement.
{"fragment": "SiH2CH3", "formula": "SiCH5", "face": "C49-TiSi₂(021)", "about": "Part of a network of reactions for the thermal atomic layer deposition of TiSi2 on itself. The slab was cut from the crystal at rev-vdW-DF2's lattice (a = 3.537, b = 13.585, c = 3.572 Å), and is 8.6 Å thick, with its lowest 56% of atoms held and Si outermost. In rev-vdW-DF2 it had the lowest surface energy, by only 0.1%, of 34 endings of 9 low-index faces that aren't polar, each in its smallest cell, at chemical potentials midway between those of the film's equilibria with its two neighbouring solids. In rev-vdW-DF2's tests of this slab with Cl, CO and an adatom, a finer k-mesh than the energies' moved an energy of adsorption by up to 0.010 eV (0.7%), a wider cell (where the site was the same) by 0.01 eV (0.8%), and more held layers by 0.04 eV (3.3%), where the percentages are of those energies' mean size. By rev-vdW-DF2's static energies this ending would take up more Si even at the film's Si-poor limit, so a lone fragment here binds to a face that would probably be partly covered. The solid TiSi2 of a cycle's reactions is the usual form, against which this one's static energy is -0.015 eV an atom in rev-vdW-DF2. The film is taken to be this form of the crystal, though it may grow in another, or be amorphous.", "method": "Plane-wave PAW DFT. rev-vdW-DF2 made the structures and vibrations, from starts that learned potentials proposed, and r²SCAN+rVV10, optB88-vdW and RPBE are single points on those structures. optB88-vdW is close kin to rev-vdW-DF2, so their agreement shows little, and RPBE has no dispersion, so it binds large fragments too weakly. A star marks what is adsorbed. Each fragment is alone in its cell on a clean face, where a film that grows is crowded and rough. Energies are electronic, with no zero-point energy unless they say so. The slab is Ti30Si60, with its lowest 50 atoms held, in a cell of 1.36 nm² by 25 Å, with a dipole correction. Its k-mesh is 2×2 shifted for structures and 3×3 for energies, which are extrapolated from a Gaussian smearing of 0.2 eV. Each energy had a search for lower electronic states. rev-vdW-DF2's also tested for a magnet, and the other methods have spin only where it found one. Free molecules and solids were relaxed in rev-vdW-DF2 too, in cells and meshes of their own, and each method has one cutoff for them and the slab. Atoms count as bonded within 1.22 times the sum of their covalent radii plus 0.1 Å, and hollows of different stacking aren't told apart. Wavenumbers are with the slab held still, so by the reduced mass the stretch of a bond to one of its atoms is too low, by up to about half where that atom is much the lighter.", "search": "The learned potential PET-MAD relaxed 40 starts, which were made by docking it at random sites. It then tried 16 changes to the lowest. Another learned potential relaxed 96 more starts. DFT relaxed 4 of the proposed structures.", "known_errors": ["Against 9 binding energies of H, O and small molecules on Ru, Rh and Ir, derived from measurements, the mean absolute error was 0.33 eV (29% of the mean size) in rev-vdW-DF2, 0.49 (43%) in r²SCAN+rVV10, 0.33 (29%) in optB88-vdW and 0.29 (25%) in RPBE. In rev-vdW-DF2, all of them were too strong. RPBE's error is mostly that of NH₃ and two alkanes, which it binds too weakly or not at all. In rev-vdW-DF2, 7 differences between them of over 0.2 eV (0.61 on average) were 25% off, and 100% had the right sign. So rev-vdW-DF2 missed our pass mark (0.2 eV and 25%, with differences under 50% off and 85% right in sign). Trends between faces are barely tested. No measured case had a halogen, a precursor or a large ligand, or was on Mo or a compound.", "A random 75 early fragments were searched again, about three times as hard and from another seed. In rev-vdW-DF2 that found a state over 0.1 eV lower (3% of a mean formation energy) in 6 of them, by at most 0.8 eV. The larger ones among them had had about 50 to 65 starts on PET-MAD, where later ones have 112."], "first_starts_that_became_something_else_on_PET-MAD": {"SiHCH3* + H*": 1}, "formation_energy_eV": {"reaction": "CH4(g) + SiH4(g) → SiH2CH3* + 1.5 H2(g)", "rev-vdW-DF2": -0.82, "r²SCAN+rVV10": -0.88, "optB88-vdW": -0.78, "RPBE": -0.11, "range": "0.77 eV, 119% of their mean size (0.10 eV without RPBE)", "signs": "agree"}, "in_rev-vdW-DF2": {"bonded": "Si to 1 Si and 1 Ti; H to 1 Ti", "bonds_to_the_slab_Å": {"Si5–Si(s)": [2.31], "Si5–Ti(s)": [2.91], "H6–Ti(s)": [1.97]}, "own_bonds_Å": {"C1–H2": 1.1, "C1–H3": 1.1, "C1–H4": 1.1, "C1–Si5": 1.87, "Si5–H6": 1.56, "Si5–H7": 1.49}, "bader_charge_e": -0.04, "bader_charges_e": {"C1": -0.73, "H2": 0.03, "H3": 0.03, "H4": 0.02, "Si5": 1.92, "H6": -0.67, "H7": -0.64}, "work_function_eV": {"clean": 4.95, "with_it": 4.55}, "d_band_centre_of_the_bonded_atoms_when_clean_eV": 1.01, "largest_move_of_a_slab_atom_Å": 0.24, "wavenumbers_cm-1": "70 92 132 160 184 295 423 616 687 720 775 856 1120 1231 1397 1402 1746 2148 2942 3021 3027", "structure_Å": "C1 0.00 0.00 2.76; H2 -0.66 -0.74 3.24; H3 0.82 -0.53 2.26; H4 0.42 0.65 3.54; Si5 -0.98 1.02 1.53; H6 0.01 2.10 1.00; H7 -2.03 1.85 2.20; Ti(s) 0.04 2.11 -0.97; Si(s) -1.79 -0.01 -0.38"}, "run_times": ["a search for a fragment's poses with the learned potential PET-MAD (97 atoms): 400 s on 16 vCPUs (Intel Xeon).", "relaxations with a learned potential, and not DFT (97 atoms): 10 s on one shared H100.", "rev-vdW-DF2 relaxation of a slab, 5 runs (90 to 97 atoms): 52 to 799 s each on 16 vCPUs (AMD EPYC, Intel Xeon).", "rev-vdW-DF2 single point on a slab, with a search for lower electronic states, 3 runs (90 to 97 atoms): 31 to 472 s each on 16 vCPUs (AMD EPYC, Intel Xeon).", "r²SCAN+rVV10 single point on a slab, with a search for lower electronic states, 2 runs (90 to 97 atoms): 119 to 294 s each on 16 vCPUs (AMD EPYC).", "optB88-vdW single point on a slab, with a search for lower electronic states, 2 runs (90 to 97 atoms): 33 to 72 s each on 16 vCPUs (AMD EPYC, Intel Xeon).", "RPBE single point on a slab, with a search for lower electronic states, 2 runs (90 to 97 atoms): 44 to 87 s each on 16 vCPUs (AMD EPYC, Intel Xeon).", "rev-vdW-DF2 force constants of an adsorbate by finite differences in the DFT code, 2 runs (97 atoms): 324 to 1,363 s each on 16 vCPUs (Intel Xeon)."]}